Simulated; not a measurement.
{"material": "amorphous Mg₀.₆Zr₀.₄O₁.₄ on Ga₂AsP", "family": "amorphous insulators on silicon, germanium and other cubic channels", "design": {"channel": "Ga2AsP", "host": "Mg", "guest": "Zr", "share": 0.4, "nitrogen": 0}, "what": "one cell of amorphous Mg₀.₆Zr₀.₄O₁.₄", "formula": "Mg28Zr19O66", "method": "Quenched from the melt with the learned potential PET-MAD, which also gave the vibrations, and relaxed with its cell in r²SCAN (our DFT code). The gap with vibrations is from one snapshot, so its difference from the gap at rest is noisy. A gap is at Γ. It passes over one filled level for every 20 anions, and up to as many empty ones that are spread over fewer than ten atoms. The optical permittivity is from r²SCAN in VASP.", "check_against_measurements": {"summary": "This method failed its check, against internal photoemission from one group on 12 channels and photoemission from seven groups on silicon. Between channels, a change in the insulator's conduction edge over the channel's valence edge was 0.68 eV off (root mean square), where 0.5 was allowed and predicting no change gives 0.70. A change of insulator was 0.69 eV off for electrons, against 0.64, and 0.87 for holes, against 0.92. Without silica, both were about twice as far off as predicting no change. Against internal photoemission, the conduction edges of insulators other than silica lay 0.5 eV too low on silicon, on average, and 0.5 eV too high on germanium. Barriers for holes were 0.7 eV too high on average, and Al₂O₃'s and HfO₂'s on silicon 0.9 to 2.3 eV too high. Nine of the alloy channels weren't compared, SiGe among them. The channel's gap, which the barrier for electrons subtracts, is unchecked, as are the density, the permittivity and the bonds.", "properties": {}}, "caveats": ["By our own rule, a cell is partly crystallised if its cations' strongest Bragg peak is over half a perfect crystal's. Glassy ones have 0.15 to 0.4 of it, and some lie between.", "The hybrid's gaps of these glasses can miss those of real films by about 2 eV either way. Silica's is 9.9 eV against a measured 8.9 (Afanas'ev and Stesmans, 2000)."], "quench_ps": 14.7, "partly_crystallised": false, "density_g_cm3": 4.071, "optical_permittivity_zz": 3.562, "gap_ev": {"r2scan": 4.054, "hse06": 5.095, "dielectric_dependent_pbe0": 6.123, "dielectric_dependent_pbe0_with_vibrations": 5.811}, "cations": {"Mg": {"anions_around": 5.071, "median_bond_angstrom": 2.058}, "Zr": {"anions_around": 5.842, "median_bond_angstrom": 2.1}}, "largest_force_left_ev_angstrom": 0.026, "structure_from_learned_potential": {"lattice_angstrom": [[11.238, 0.0, 0.0], [0.0, 11.238, 0.0], [0.0, 0.0, 11.238]], "sites_fractional": [["Mg", 0.1037, 0.9179, 0.3676], ["O", 0.3562, 0.9226, 0.999], ["O", 0.8035, 0.7074, 0.3612], ["O", 0.5041, 0.1525, 0.035], ["O", 0.0683, 0.3746, 0.0893], ["Mg", 0.5984, 0.912, 0.6293], ["Mg", 0.7948, 0.7812, 0.1975], ["O", 0.2305, 0.4902, 0.8621], ["O", 0.9057, 0.3865, 0.5998], ["O", 0.6279, 0.7649, 0.1652], ["O", 0.714, 0.5029, 0.7926], ["Mg", 0.9646, 0.9799, 0.6559], ["Zr", 0.3566, 0.243, 0.9938], ["O", 0.4454, 0.5551, 0.7769], ["O", 0.4697, 0.5828, 0.4932], ["O", 0.2964, 0.1625, 0.1542], ["Zr", 0.4802, 0.7914, 0.077], ["Zr", 0.0989, 0.7056, 0.6688], ["O", 0.2562, 0.6224, 0.6302], ["Mg", 0.9933, 0.2487, 0.6719], ["O", 0.6527, 0.4204, 0.4428], ["O", 0.1121, 0.731, 0.8538], ["Mg", 0.9382, 0.5034, 0.1161], ["Mg", 0.0489, 0.4113, 0.4962], ["Zr", 0.2833, 0.4452, 0.6802], ["Zr", 0.2415, 0.2082, 0.4327], ["O", 0.0638, 0.2228, 0.5016], ["O", 0.9481, 0.8398, 0.2819], ["O", 0.285, 0.1318, 0.6032], ["O", 0.5841, 0.9007, 0.9679], ["O", 0.7393, 0.6241, 0.5687], ["Mg", 0.8407, 0.5261, 0.6643], ["Zr", 0.9892, 0.9567, 0.1361], ["O", 0.9697, 0.9585, 0.4831], ["O", 0.009, 0.1093, 0.0581], ["O", 0.0307, 0.5951, 0.5104], ["Mg", 0.4647, 0.1894, 0.2405], ["Mg", 0.2684, 0.9526, 0.562], ["Zr", 0.7345, 0.1507, 0.7509], ["Zr", 0.7394, 0.3899, 0.2715], ["O", 0.1464, 0.3328, 0.7255], ["O", 0.0381, 0.0766, 0.2828], ["O", 0.1504, 0.7493, 0.3732], ["Mg", 0.3042, 0.9841, 0.1636], ["Mg", 0.7593, 0.7445, 0.6916], ["O", 0.3822, 0.8291, 0.2367], ["O", 0.6292, 0.2496, 0.6363], ["Mg", 0.2309, 0.7236, 0.2137], ["Mg", 0.2113, 0.1639, 0.7627], ["Mg", 0.1115, 0.2075, 0.1588], ["Zr", 0.808, 0.8748, 0.4421], ["O", 0.7725, 0.0264, 0.3675], ["Mg", 0.6222, 0.2883, 0.0321], ["O", 0.0845, 0.601, 0.1891], ["O", 0.1851, 0.2251, 0.9332], ["Zr", 0.088, 0.3791, 0.9058], ["Mg", 0.68, 0.0697, 0.227], ["Mg", 0.607, 0.6413, 0.8298], ["O", 0.4845, 0.375, 0.9365], ["Mg", 0.8104, 0.4009, 0.9034], ["O", 0.6433, 0.5422, 0.2586], ["O", 0.3656, 0.8098, 0.5179], ["O", 0.5866, 0.0457, 0.7544], ["O", 0.2346, 0.3976, 0.5147], ["O", 0.9257, 0.6725, 0.7253], ["O", 0.8479, 0.6595, 0.082], ["O", 0.3184, 0.4095, 0.0803], ["O", 0.8296, 0.0356, 0.8557], ["O", 0.5769, 0.7622, 0.7081], ["O", 0.1231, 0.8696, 0.6315], ["O", 0.7895, 0.9596, 0.1291], ["O", 0.8279, 0.266, 0.3747], ["O", 0.1588, 0.3119, 0.302], ["O", 0.6154, 0.8228, 0.4441], ["O", 0.3819, 0.1484, 0.8203], ["Mg", 0.9833, 0.1219, 0.8944], ["O", 0.9571, 0.512, 0.9293], ["Zr", 0.3845, 0.5343, 0.9521], ["Zr", 0.4632, 0.9057, 0.3882], ["Zr", 0.6396, 0.6156, 0.4279], ["O", 0.6924, 0.2699, 0.8725], ["O", 0.9386, 0.2864, 0.8469], ["Zr", 0.7589, 0.9099, 0.9571], ["Zr", 0.9887, 0.6524, 0.3438], ["O", 0.9472, 0.8618, 0.9843], ["O", 0.7862, 0.8984, 0.6213], ["O", 0.4095, 0.2592, 0.3953], ["O", 0.8531, 0.1475, 0.6094], ["O", 0.9034, 0.4888, 0.2929], ["O", 0.2975, 0.5717, 0.2953], ["O", 0.156, 0.8811, 0.1357], ["Mg", 0.4777, 0.0239, 0.9118], ["Mg", 0.2934, 0.6562, 0.4477], ["O", 0.4329, 0.3472, 0.653], ["O", 0.5151, 0.0275, 0.2693], ["Zr", 0.9306, 0.1305, 0.4196], ["O", 0.7644, 0.7515, 0.8695], ["Mg", 0.5722, 0.3923, 0.7744], ["O", 0.0585, 0.0905, 0.746], ["Mg", 0.68, 0.5948, 0.0978], ["Mg", 0.2155, 0.8152, 0.9733], ["Zr", 0.9368, 0.6919, 0.9142], ["Mg", 0.7606, 0.3114, 0.532], ["O", 0.5415, 0.6307, 0.9915], ["O", 0.2582, 0.0164, 0.3926], ["O", 0.7567, 0.42, 0.0782], ["O", 0.6365, 0.2469, 0.2079], ["Mg", 0.4373, 0.6842, 0.6387], ["Zr", 0.4643, 0.1582, 0.6517], ["O", 0.4857, 0.0163, 0.5413], ["Zr", 0.2018, 0.4567, 0.2091], ["Mg", 0.474, 0.4021, 0.476], ["O", 0.3167, 0.6828, 0.0437]]}, "structure_after_r2scan": {"lattice_angstrom": [[11.05, -0.13, 0.046], [-0.13, 11.326, -0.23], [0.046, -0.23, 11.316]], "sites_fractional": [["Mg", 0.1035, 0.9188, 0.3553], ["O", 0.3574, 0.9221, 0.0056], ["O", 0.805, 0.7058, 0.3613], ["O", 0.4995, 0.1566, 0.0357], ["O", 0.0618, 0.373, 0.0887], ["Mg", 0.6, 0.9097, 0.6281], ["Mg", 0.7926, 0.7821, 0.1966], ["O", 0.2278, 0.4966, 0.8638], ["O", 0.9094, 0.3866, 0.5974], ["O", 0.6205, 0.7633, 0.1809], ["O", 0.7147, 0.5032, 0.7938], ["Mg", 0.9697, 0.9757, 0.6515], ["Zr", 0.3509, 0.2414, 0.9932], ["O", 0.4458, 0.5542, 0.779], ["O", 0.468, 0.5818, 0.4953], ["O", 0.2898, 0.1656, 0.1539], ["Zr", 0.4805, 0.7935, 0.0816], ["Zr", 0.1014, 0.706, 0.6728], ["O", 0.2591, 0.6248, 0.6341], ["Mg", 0.9951, 0.2511, 0.6691], ["O", 0.6524, 0.4171, 0.4434], ["O", 0.113, 0.732, 0.8562], ["Mg", 0.9334, 0.5049, 0.1141], ["Mg", 0.054, 0.4084, 0.488], ["Zr", 0.2874, 0.448, 0.682], ["Zr", 0.2427, 0.2053, 0.4271], ["O", 0.068, 0.2233, 0.5021], ["O", 0.9448, 0.8439, 0.2795], ["O", 0.288, 0.1318, 0.5961], ["O", 0.5878, 0.9025, 0.976], ["O", 0.7403, 0.6207, 0.5684], ["Mg", 0.8379, 0.5237, 0.6624], ["Zr", 0.9881, 0.9593, 0.1366], ["O", 0.9758, 0.9628, 0.4795], ["O", 0.0043, 0.1079, 0.0583], ["O", 0.0387, 0.5925, 0.5041], ["Mg", 0.4669, 0.188, 0.2321], ["Mg", 0.2633, 0.952, 0.5536], ["Zr", 0.7404, 0.1523, 0.753], ["Zr", 0.7403, 0.3868, 0.2744], ["O", 0.1507, 0.3331, 0.7269], ["O", 0.0396, 0.081, 0.2825], ["O", 0.1484, 0.7538, 0.3728], ["Mg", 0.307, 0.9869, 0.1734], ["Mg", 0.762, 0.7456, 0.6891], ["O", 0.3795, 0.8286, 0.2392], ["O", 0.6326, 0.249, 0.6425], ["Mg", 0.2309, 0.7219, 0.2148], ["Mg", 0.2124, 0.1667, 0.7558], ["Mg", 0.1036, 0.2105, 0.1626], ["Zr", 0.8111, 0.8751, 0.4399], ["O", 0.7689, 0.0231, 0.3705], ["Mg", 0.6239, 0.2885, 0.0326], ["O", 0.0821, 0.6014, 0.1886], ["O", 0.1781, 0.2238, 0.9286], ["Zr", 0.088, 0.3812, 0.9064], ["Mg", 0.6823, 0.0681, 0.2295], ["Mg", 0.6078, 0.6433, 0.8301], ["O", 0.4798, 0.3737, 0.9351], ["Mg", 0.8085, 0.4041, 0.9025], ["O", 0.6376, 0.5339, 0.2617], ["O", 0.367, 0.8129, 0.5133], ["O", 0.5893, 0.0445, 0.7548], ["O", 0.2444, 0.3985, 0.5162], ["O", 0.9269, 0.6675, 0.7255], ["O", 0.8424, 0.6598, 0.0796], ["O", 0.3127, 0.4104, 0.0782], ["O", 0.8308, 0.0404, 0.8578], ["O", 0.5776, 0.7641, 0.7105], ["O", 0.1226, 0.868, 0.6345], ["O", 0.7899, 0.9578, 0.1296], ["O", 0.8295, 0.2636, 0.3733], ["O", 0.1514, 0.3199, 0.3081], ["O", 0.618, 0.82, 0.4494], ["O", 0.3802, 0.1424, 0.8204], ["Mg", 0.9915, 0.1275, 0.8945], ["O", 0.9589, 0.5125, 0.9302], ["Zr", 0.3841, 0.5333, 0.9543], ["Zr", 0.4702, 0.9037, 0.3862], ["Zr", 0.6388, 0.6132, 0.4288], ["O", 0.6898, 0.2719, 0.8729], ["O", 0.936, 0.2862, 0.8436], ["Zr", 0.7644, 0.913, 0.9544], ["Zr", 0.9891, 0.6521, 0.3454], ["O", 0.9486, 0.8607, 0.9832], ["O", 0.7943, 0.8962, 0.6209], ["O", 0.4097, 0.26, 0.3856], ["O", 0.8512, 0.1493, 0.6044], ["O", 0.9021, 0.4878, 0.2906], ["O", 0.2952, 0.5737, 0.2954], ["O", 0.1544, 0.8822, 0.1437], ["Mg", 0.4794, 0.0212, 0.9149], ["Mg", 0.2885, 0.6573, 0.449], ["O", 0.4332, 0.3434, 0.6548], ["O", 0.5104, 0.0261, 0.2635], ["Zr", 0.9293, 0.1312, 0.422], ["O", 0.7648, 0.7531, 0.8667], ["Mg", 0.5729, 0.3891, 0.7762], ["O", 0.0565, 0.0945, 0.7397], ["Mg", 0.6737, 0.5895, 0.1043], ["Mg", 0.2152, 0.814, 0.9811], ["Zr", 0.934, 0.6894, 0.9137], ["Mg", 0.7588, 0.3092, 0.5314], ["O", 0.5433, 0.6329, 0.993], ["O", 0.2599, 0.0164, 0.3857], ["O", 0.7551, 0.4205, 0.0785], ["O", 0.6434, 0.2408, 0.2043], ["Mg", 0.4375, 0.6848, 0.6397], ["Zr", 0.4673, 0.1553, 0.6543], ["O", 0.4943, 0.0179, 0.5378], ["Zr", 0.1963, 0.4568, 0.2093], ["Mg", 0.467, 0.4015, 0.4766], ["O", 0.3155, 0.6834, 0.0466]]}, "run_times": ["r²SCAN and HSE06 on the channel's crystal in our DFT code (8 atoms): 49 s on 16 vCPUs (AMD EPYC).", "melt, quench and vibrations of the glass with PET-MAD, 6 runs (113 atoms): 1,947 to 2,046 s each on 4 vCPUs (AMD EPYC).", "r²SCAN relaxation of the glass in our DFT code, 6 runs (113 atoms): 136 to 338 s each on 16 vCPUs (AMD EPYC, Intel Xeon).", "levels of the glass in our DFT code, once with HSE06 and twice with dielectric-dependent PBE0, 6 runs (113 atoms): 216 to 600 s each on 16 vCPUs (AMD EPYC, Intel Xeon).", "melt and quench of the insulator on the channel with PET-MAD, 10 runs (237 atoms): 766 to 2,568 s each on 16 vCPUs (AMD EPYC, Intel Xeon).", "r²SCAN relaxation of the stack in our DFT code, 10 runs (237 atoms): 173 to 738 s each on 16 vCPUs (AMD EPYC, Intel Xeon)."]}